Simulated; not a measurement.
{"formula": "Cs2IrCl5F", "space_group": "I4mm", "property": "relaxed structure and formation energy", "method": {"name": "r²SCAN+rVV10", "program": "Our DFT code, and our DFT code for spin–orbit coupling, in r²SCAN's locally collinear form"}, "notes": ["A learned potential took the relaxation's first steps, and DFT finished it. No distortion of lower symmetry was looked for, except any that an order of spins or orbitals brings, so the crystal may be unstable against one.", "The values with spin–orbit coupling rest on a further run, with no atom moved and the spins started along c. All the others leave it out. In our tests on six compounds, our DFT code and VASP differed by 0.01 eV per atom on average in the coupling's effect on the formation energy.", "The hull is built from a list of measured and predicted phases of these elements, in the same method. Most of those were relaxed by a learned potential and then loosely by DFT, which in a few left the potential's cell as it was.", "In our tests the cohesive energies of 22 transition metals missed by 0.4 eV per atom on average, and a compound carries its elements' errors in proportion.", "A label such as Cl1 counts that element's sites, in the structure's order.", "The formation energy is relative to bcc Cs, fcc Ir, Cl₂ molecules and F₂ molecules.", "Our list of phases has no other structure of this formula, so none was compared.", "Without a U, the gap in r²SCAN+rVV10 of a compound with moments on an open d shell can be several times too narrow.", "The magnetic orders were compared without spin–orbit coupling, which is strong on Ir, and can change which is lowest.", "r²SCAN+rVV10 can choose the wrong magnetic order, or give one to a crystal that really has none."], "structure": {"cell": {"a": 7.073, "c": 10.058}, "sites": [["Cs", "4b", 0, 0.5, 0], ["Ir", "2a", 0, 0, 0.2462], ["Cl", "2a", 0, 0, 0.0176], ["Cl", "8c", 0.2335, 0.2335, 0.251], ["F", "2a", 0, 0, 0.4404]], "relaxed_in": "r²SCAN+rVV10", "before_relaxation": {"source": "a calculated one from the Alexandria database", "space_group": "I4mm", "cell": {"a": 7.387, "c": 10.366}, "sites": [["Cs", "4b", 0, 0.5, 0], ["Ir", "2a", 0, 0, 0.2468], ["Cl", "2a", 0, 0, 0.0235], ["Cl", "8c", 0.2249, 0.2249, 0.2512], ["F", "2a", 0, 0, 0.4383]]}}, "values": {"formation_energy_eV_per_atom": -1.692, "energy_above_hull_meV_per_atom": 13, "cohesive_energy_eV_per_atom": 3.54, "band_gap_eV": 0.25, "gap_is_direct": false, "least_direct_gap_eV": 0.33, "density_g_per_cm3": 4.32, "volume_Å3_per_atom": 27.96, "magnetic_order": "ferromagnetic", "kind_of_order_is_decided_in_this_method": null, "net_moment_μB_per_formula_unit": 1.0, "formation_energy_with_spin_orbit_eV_per_atom": -1.719, "band_gap_with_spin_orbit_eV": 0.44, "dimensions_of_bonding": 3, "is_polar": true, "nearest_neighbours_Å": {"Ir–F": 1.95, "Ir–Cl": 2.3, "Cs–Cl": 3.54}, "neighbours": {"Cs": "10 Cl (6 at 3.54 and 4 at 3.56 Å) and 2 F at 3.59 Å [CsCl₁₀F₂ cuboctahedron]", "Ir": "1 F at 1.95 Å and 5 Cl (1 at 2.30 and 4 at 2.34 Å) [IrFCl₅ octahedron]", "Cl1": "1 Ir at 2.30 Å and 4 Cs at 3.54 Å", "Cl2": "1 Ir at 2.34 Å and 4 Cs (2 at 3.54 and 2 at 3.56 Å)", "F": "1 Ir at 1.95 Å and 4 Cs at 3.59 Å"}, "lowest_mixture_of_other_formulas": [{"formula": "Cs2IrCl6", "space_group": "Fm-3m", "share_of_atoms": 0.833, "formation_energy_eV_per_atom": -1.55, "structure_is_from": "the Materials Project"}, {"formula": "Cs2IrF6", "space_group": "P-3m1", "share_of_atoms": 0.167, "formation_energy_eV_per_atom": -2.482, "structure_is_from": "the Materials Project"}], "energy_above_that_mixture_meV_per_atom": 13}, "notes_on_the_results": {"notes": ["The band gap is indirect, from the zone-boundary point k = (0, 0, 1) to a point near k = (0.31, 0, 0). Both edges of the gap belong to the minority spin. The least direct gap within one spin lies at the zone-boundary point k = (0.5, 0.5, 0.5). Here k is in the reciprocal axes of the conventional cell.", "Spin–orbit coupling takes its largest spin moment from 0.47 to 0.24 μB.", "The two runs' gaps are 0.46 eV with the coupling and 0.27 eV without it, and the gap that is given adds that change to the ground state's own.", "With spin–orbit coupling, Ir's spin density can point many ways within each atom, and r²SCAN has no unique form for that. The run with it takes the locally collinear form, which follows the spin's direction at each point. The gap and Ir's spin can depend strongly on that choice, and on the code. The projected form, which is our DFT code's default and takes only the spin along one axis, tends to give narrower gaps, and the multicollinear form wider ones. None is known to be the most accurate. We haven't tested this form's energies or densities of states against another code."], "on_the_method": {"known_error": "On compounds with a large volume per atom in our tests, it missed measured formation enthalpies by 0.06 eV per atom and volumes by 1.7% on average. Its competing phases and elements may have used any of our builds. Put on one zero, their energies agreed within 0.13 meV per atom in nine of ten, but about one magnetic run in fifty ended in another state."}}, "run_times": {"relaxation_and_ground_state": ["The learned potential PET-MAD, first guess at the structure, which DFT may not use (9 atoms): 8 s on 4 vCPUs (AMD EPYC).", "Our DFT code, r²SCAN+rVV10 single point, 4 runs (9 atoms, spin-polarised): from 39 s (75 k-points, light settings) to 70 s (75 k-points) on 4 vCPUs (Intel Xeon), summing to 3.2 min.", "Our DFT code, r²SCAN+rVV10 single point, 3 runs (spin-polarised): from 13 s (9 atoms, 256 k-points, light settings) to 38 s (18 atoms, 64 k-points, light settings) on 16 vCPUs (Intel Xeon), summing to 84 s.", "Our DFT code, r²SCAN+rVV10 relaxation (9 atoms, 144 k-points, spin-polarised, 6 steps): 2.0 min on 16 vCPUs (Intel Xeon).", "Our DFT code, r²SCAN+rVV10 single point, 5 runs (9 atoms, light settings): from 11 s (5×5×5 k-mesh) to 37 s (128 k-points, spin-polarised) on 4 vCPUs (Intel Xeon), summing to 2.5 min.", "Our DFT code, r²SCAN+rVV10 single point, 9 runs (spin-polarised): from 14 s (18 atoms, 64 k-points, light settings) to 3.6 min (36 atoms, 48 k-points) on 16 vCPUs (Intel Xeon), summing to 9.2 min.", "Our DFT code, r²SCAN+rVV10 relaxation, 5 runs (spin-polarised): from 12 s (9 atoms, 72 k-points, 6 steps) to 3.9 min (36 atoms, 48 k-points, 4 steps) on 16 vCPUs, summing to 6.0 min.", "Our DFT code, r²SCAN+rVV10 single point with band energies, 2 runs (9 atoms, 144 k-points, spin-polarised): 15 s (bands at 25 k-points) and 26 s (bands at 96 k-points) on 16 vCPUs (Intel Xeon).", "Our DFT code, r²SCAN+rVV10 single point with band energies (9 atoms, 48 k-points, bands at 14 k-points, spin-polarised): 56 s on 16 vCPUs (Intel Xeon).", "Our DFT code, r²SCAN+rVV10+SOC single point with band energies (9 atoms, 48 k-points, bands at 14 k-points, with a search for the band edges over many further k-points): 48 s on 16 vCPUs (Intel Xeon).", "Together these used 6.0 vCPU-hours."]}}